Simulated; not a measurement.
{"formula": "BaF", "space_group": "R-3m", "property": "plasma frequency and Fermi velocity", "method": {"name": "r²SCAN", "program": "The DFT code and BoltzTraP2 26.3.1", "known_error": "In our tests on 28 metals, its plasma frequencies missed the measured ones by 13% in the median and were mostly too high, most of all in the magnets Fe and FeSn, at 1.7 and 2.6 times the measured."}, "notes": ["BoltzTraP2 interpolated the bands from 1248 irreducible k-points. The sums over the Fermi surface are at 300 K, without spin–orbit coupling. The plasma frequency is Drude's, unscreened. All electrons are taken to have one mean free path λ, which isn't calculated. Correlations that make electrons heavier are left out."], "structure": {"cell": {"a": 4.479, "c": 20.911}, "sites": [["Ba", "3a", 0, 0, 0], ["Ba", "3b", 0, 0, 0.5], ["F", "6c", 0, 0, 0.1256]], "relaxed_in": "r²SCAN", "starting_structure": "a calculated one from the Alexandria database"}, "values": {"plasma_frequency_eV": 1.73, "rms_fermi_velocity_1e5_m_per_s": 2.33, "resistivity_times_mean_free_path_1e-16_ohm_m2": 43.8, "lowest_plasma_frequency_eV": 1.64, "highest_plasma_frequency_eV": 1.78, "resistivity_times_mean_free_path_along_best_axis_1e-16_ohm_m2": 43.8, "resistivity_times_mean_free_path_along_worst_axis_1e-16_ohm_m2": 43.9}, "ground_state": {"method": "r²SCAN", "program": "dft", "energy_above_hull_meV_per_atom": 90, "magnetic_order": "none"}, "notes_on_the_results": {"notes": ["The plasma frequency is 1.78 eV in the ab plane and 1.64 along c, with a root mean square of 1.73. On their own k-mesh, these sums have 0.64 states per eV and atom at the Fermi level.", "The resistivity times λ is 43.9 × 10⁻¹⁶ Ω m² in the ab plane and 43.8 along c, with a harmonic mean of 43.8."]}, "run_times": {"this_property": ["r²SCAN single point with band energies, 5 runs (4 atoms, 392 k-points): from 10 s (bands at 88 k-points) to 18 s (bands at 320 k-points) on 4 vCPUs (AMD EPYC), summing to 73 s.", "r²SCAN single point with band energies, 2 runs (4 atoms, 392 k-points): 9 s (bands at 512 k-points) and 10 s (bands at 1,248 k-points) on 16 vCPUs (AMD EPYC).", "BoltzTraP2, band interpolation and Boltzmann transport, 4 runs (4 atoms, 2 bands): from 3 s (88 irreducible k-points) to 9 s (1,248 irreducible k-points) on 4 vCPUs (AMD EPYC), summing to 20 s.", "Together these used 11 vCPU-minutes."]}}